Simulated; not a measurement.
{"formula": "VMn3Ga2C2", "space_group": "P3m1", "property": "magnetic moments under pressure", "method": {"name": "r²SCAN, from cells of slightly less and more volume with the shape and atoms relaxed, at 0 K", "program": "dft", "known_error": "In our tests of r²SCAN on three strongly magnetic metals, the net moment's fall with pressure was within 12% of the measured one in two of them, but three times too small in YFe₂, and in 29 crystals whose d ln m/d ln V was 1 or more, another meta-GGA found no magnetic order in half, and typically differed by a factor of two in the rest."}, "notes": ["r²SCAN can give V, Cr or Mn moments that are too large, or that the real metal lacks, and may then make it far too soft. In one test, on ten metals in which a third or more of the atoms were of those elements and had at least 1 μB, three bulk moduli were 24 to 43% below the measured ones, and the rest within 18%.", "The remaining notes are on the crystal's structure and ground state.", "r²SCAN can give a metal moments that are too large, or that the real one lacks, and can choose the wrong order."], "caution": "The crystal's structure or ground state is in some doubt; see the notes after the results.", "structure": {"cell": {"a": 2.91, "c": 12.57}, "sites": [["V", "1a", 0, 0, 0], ["Mn", "1a", 0, 0, 0.3311], ["Mn", "1b", "1/3", "2/3", 0.4995], ["Mn", "1b", "1/3", "2/3", 0.827], ["Ga", "1a", 0, 0, 0.6636], ["Ga", "1b", "1/3", "2/3", 0.1658], ["C", "1c", "2/3", "1/3", 0.4154], ["C", "1c", "2/3", "1/3", 0.9133]], "relaxed_in": "r²SCAN", "starting_structure": "a calculated one from the Open Quantum Materials Database"}, "values": {"log_moment_slope_with_log_volume": 0.71, "hydrostatic_bulk_modulus_GPa": 160}, "ground_state": {"method": "r²SCAN", "program": "dft", "energy_above_hull_meV_per_atom": 26, "magnetic_order": "antiferromagnetic", "kind_of_order_is_decided_in_this_method": false}, "notes_on_the_results": {"notes": ["With 2% less and more volume (steps of 0.02 in ln V), and the shape and atoms relaxed, in the same magnetic order, the pressure changes by +3.37 and −3.03 GPa, which is a bulk modulus of 160 GPa. Each 1% of volume changes a by 0.35% and c by 0.31%.", "The integral of the spin density's size, which is 1.19 μB per atom, changes by −1.38% when squeezed and by +1.45% when stretched, so d ln m/d ln V is 0.71.", "The remaining notes are on the crystal's structure and ground state.", "The magnetic order is undecided, since the lowest states are too close to rank with confidence."]}, "run_times": {"this_property": ["r²SCAN relaxation in a fixed cell, 5 runs (16 atoms, 578 k-points, spin-polarised): from 45 s to 89 s (both of those: 4 steps) on 16 vCPUs, summing to 5.2 min."]}}